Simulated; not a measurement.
{"title": "The residual resistivity of Ta2N (anti-CdI2 type) with vacancies on sites of Ta, 12.1 for each 100 of all its sites, which is 18% of its Ta sites", "composition, at.%": {"Ta": 62.1, "N": 37.9}, "the perfect crystal": "Ta2N (anti-CdI2 type), P-3m1 (164)", "series": ["The residual resistivity of Ta2N (anti-CdI2 type) with vacancies on sites of Ta", "The residual resistivity of Ta2N (anti-CdI2 type) with defects, about 12 for each 100 of all the crystal's sites", "The residual resistivity of nitrides with vacancies on sites of the other element, about 12 for each 100 of all the crystal's sites"], "method": "The Kubo–Greenwood formula, summed by our own script on the levels and velocities of plane-wave PAW DFT in VASP 6.6.1, in r²SCAN, PBEsol and LDA, all on structures that PBEsol relaxed at 520 eV on 2×2×2 k-points. Each method has one self-consistent run on each cell, on 8 other inequivalent k-points, at 400 eV, with a Gaussian smearing of 0.1 eV and the PBE PAW datasets N and Ta. The runs have no spin, and no moments were tried. A periodic cell conducts perfectly by itself, so each one's conductivity, as a mean over directions, was summed with an added scattering rate η of 0.1 to 0.5 eV (a Lorentzian's half width), and fitted to 1/(ρ + aη) + cη. The result is the cells' mean ρ, and the extrapolation is our own. The atoms are at rest, so it leaves out phonons, as well as grain boundaries, surfaces, spin–orbit coupling and localisation beyond the cell.", "structures found by": "Three supercells of different shapes each had 132 Ta and 66 N sites. In each, 24 random Ta atoms were taken out. Each cell was shaken and relaxed on the learned potential PET-MAD, and PBEsol then relaxed its atoms and its cell. The disorder is frozen in, and wasn't annealed. We didn't calculate whether the crystal would hold so much, or would hold it in this form, so a real film may instead have other defects, clusters or a second phase.", "our tests": "We compared about 680 of our results with about 3 defects for each 100 sites, in PBEsol, with the dilute limit by another method and program, which they needn't match exactly. In hosts with ample carriers, about 530 defects with no spin gave a median of 0.99 times that limit, with four fifths between 0.78 and 1.22 times, and all between 0.3 and 2.5. Another 70 weak scatterers, whose limit is under 5 µΩ·cm, gave 0.8 to 2.3 times, and 34 that were run with spin 0.2 to 1.9. In semimetals and other hosts with few carriers, 46 gave 0.1 to 3.3 times. That leaves out the cases that we call unresolved and ten whose guests lay in another place, and no larger amount was compared. The functionals share these errors, so their spread is no bound on them.", "lab check": "This method narrowly passed its lab check on crystals. r²SCAN (or PBEsol, for three with moments) was off by a factor of 1.32 on average, where our limit for passing is 1.35, against the measured residual resistivities of 21 crystals with 2 to 26% of vacancies or solutes. It gave 0.6 to 1.3 times the measured value, but 3.5 times for one nitride whose perfect crystal is unstable. It put in the right order all ten pairs that differ only in amount, and whose measured values differ by over 20%. None had interstitials or exchanged atoms, and none was of NiAl, TiN, Ru, Mo, Rh or Ir.", "results": {"r²SCAN": {"the residual resistivity, in µΩ·cm": 232, "the same from each cell alone, µΩ·cm": [217, 225, 255], "the same from η of 0.2 to 0.6 eV, µΩ·cm": 230, "the same for the perfect crystal, which should give zero, µΩ·cm": 1.1, "states at the Fermi level, per eV and atom": 0.38, "the perfect crystal's states there": 0.37}, "PBEsol": {"the residual resistivity, in µΩ·cm": 221, "the same from each cell alone, µΩ·cm": [207, 216, 241], "the same from η of 0.2 to 0.6 eV, µΩ·cm": 219, "the same for the perfect crystal, which should give zero, µΩ·cm": 1.0, "states at the Fermi level, per eV and atom": 0.43, "the perfect crystal's states there": 0.37}, "LDA": {"the residual resistivity, in µΩ·cm": 219, "the same from each cell alone, µΩ·cm": [204, 214, 238], "the same from η of 0.2 to 0.6 eV, µΩ·cm": 217, "the same for the perfect crystal, which should give zero, µΩ·cm": 1.0, "states at the Fermi level, per eV and atom": 0.43, "the perfect crystal's states there": 0.38}}, "the methods' range, as % of their mean": 6, "the resistivity over the number of defects for each 100 of all the sites, µΩ·cm": {"r²SCAN": 19, "PBEsol": 18, "LDA": 18}, "each element's rough share of the states at the Fermi level within the atoms' spheres, in r²SCAN, %": {"Ta": 92, "N": 8}, "the relaxed cells, in PBEsol": {"density, g/cm³": 13.4, "the perfect crystal's density, g/cm³": 15.8, "swelling over the perfect crystal with as many sites, % by volume (unsure by 0.5 points or more)": -2.9, "the largest principal strain of any cell against the perfect crystal, at equal volumes, % (unsure by up to 2 points)": 1.6, "rms move of the atoms from their sites, Å": 0.15, "shortest and typical distance from an atom of the first element to the nearest of the second, Å": {"N–N": [2.78, 2.97], "N–Ta": [1.89, 2.07], "Ta–Ta": [2.8, 2.89]}}, "the first cell": {"vectors, Å": [[6.156, -5.134, 9.618], [9.172, 10.503, 0.166], [-7.526, 7.929, 9.635]], "atoms, Å": [["N", 9.13, 10.43, 0.2], ["N", -1.5, 2.62, 4.85], ["N", -1.45, 2.64, 9.71], ["N", -1.36, 2.72, 14.48], ["N", -2.93, 5.3, 9.71], ["N", -2.91, 5.38, 14.47], ["N", -4.47, 7.86, 9.67], ["N", 4.65, -2.57, 9.74], ["N", 3.08, 0.05, 4.87], ["N", 3.13, 0.09, 9.69], ["N", 3.24, 0.16, 14.51], ["N", 1.56, 2.71, 4.94], ["N", 1.64, 2.68, 9.68], ["N", 1.67, 2.72, 14.48], ["N", 0.08, 5.29, 4.88], ["N", 0.1, 5.37, 9.64], ["N", 0.15, 5.36, 14.49], ["N", -1.4, 7.93, 9.67], ["N", -1.29, 8.07, 14.42], ["N", -2.97, 10.53, 9.72], ["N", 7.64, -2.5, 9.69], ["N", 6.16, 0.08, 9.67], ["N", 4.62, 2.69, 4.88], ["N", 4.62, 2.71, 9.71], ["N", 4.68, 2.76, 14.41], ["N", 3.06, 5.26, 4.8], ["N", 3.16, 5.38, 9.7], ["N", 3.15, 5.39, 14.46], ["N", 1.57, 7.96, 4.82], ["N", 1.67, 8.01, 9.69], ["N", 1.7, 8.02, 14.5], ["N", 0.16, 10.55, 9.67], ["N", -1.4, 13.11, 9.73], ["N", 9.16, 0.19, 9.7], ["N", 7.67, 2.79, 4.91], ["N", 7.63, 2.72, 9.62], ["N", 6.1, 5.46, 4.88], ["N", 6.16, 5.3, 9.7], ["N", 6.27, 5.44, 14.45], ["N", 4.53, 7.98, 4.71], ["N", 4.7, 8.03, 9.78], ["N", 4.68, 8.03, 14.54], ["N", 3.01, 10.49, 4.58], ["N", 2.98, 10.36, 7.45], ["N", 3.19, 10.71, 14.64], ["N", 1.67, 13.06, 9.7], ["N", 0.11, 15.77, 9.79], ["N", 10.75, 2.66, 9.73], ["N", 9.1, 5.49, 5.0], ["N", 9.19, 5.36, 9.66], ["N", 7.51, 7.93, 4.98], ["N", 7.75, 7.87, 9.8], ["N", 7.76, 8.1, 14.61], ["N", 6.12, 10.74, 5.04], ["N", 6.27, 10.5, 9.86], ["N", 6.22, 10.68, 14.65], ["N", 4.73, 13.15, 4.94], ["N", 4.72, 13.13, 9.79], ["N", 4.69, 13.33, 14.71], ["N", 3.19, 15.77, 9.85], ["N", 12.37, 5.28, 9.89], ["N", 10.73, 7.99, 5.06], ["N", 10.8, 7.94, 9.85], ["N", 9.18, 10.53, 5.18], ["N", 9.26, 10.53, 9.86], ["N", 9.18, 10.61, 14.66], ["Ta", 0.03, 1.67, 1.35], ["Ta", -1.44, 4.47, 6.06], ["Ta", 0.14, 3.59, 8.51], ["Ta", -1.36, 4.45, 10.88], ["Ta", 0.18, 3.56, 13.24], ["Ta", -1.38, 4.51, 15.69], ["Ta", 0.13, 3.62, 18.1], ["Ta", -2.94, 7.06, 10.93], ["Ta", -1.39, 6.25, 13.27], ["Ta", 6.16, -1.7, 8.4], ["Ta", -4.49, 9.65, 10.91], ["Ta", 4.57, 0.87, 3.69], ["Ta", 4.68, -0.83, 10.88], ["Ta", 0.05, 3.52, 3.67], ["Ta", 3.1, 1.74, 6.08], ["Ta", 4.64, 1.01, 8.49], ["Ta", 3.07, 1.9, 10.89], ["Ta", 3.22, 1.84, 15.58], ["Ta", -1.45, 6.21, 8.37], ["Ta", 1.63, 4.49, 6.13], ["Ta", 3.08, 3.64, 8.46], ["Ta", 3.18, 3.67, 13.33], ["Ta", 1.69, 4.52, 15.75], ["Ta", -2.95, 8.8, 8.42], ["Ta", 0.04, 7.12, 5.98], ["Ta", 1.63, 6.17, 8.44], ["Ta", 0.18, 7.07, 10.87], ["Ta", 1.61, 6.31, 13.22], ["Ta", 0.09, 7.14, 15.7], ["Ta", 1.66, 6.3, 18.11], ["Ta", -1.37, 9.68, 10.89], ["Ta", 0.19, 8.99, 13.18], ["Ta", 6.15, 1.82, 6.1], ["Ta", 7.61, 1.02, 8.45], ["Ta", 4.53, 4.37, 1.28], ["Ta", 6.14, 3.6, 3.64], ["Ta", 7.64, -0.73, 10.92], ["Ta", 3.05, 3.42, 3.6], ["Ta", 1.59, 6.12, 3.66], ["Ta", 4.54, 4.51, 6.09], ["Ta", 6.2, 3.55, 8.53], ["Ta", 4.58, 4.47, 10.87], ["Ta", 6.04, 3.73, 13.3], ["Ta", 0.14, 8.8, 8.45], ["Ta", 4.69, 6.23, 8.37], ["Ta", 3.13, 7.1, 10.92], ["Ta", 4.7, 6.29, 13.28], ["Ta", 3.19, 7.03, 15.75], ["Ta", -1.48, 11.42, 8.46], ["Ta", 1.64, 9.73, 5.95], ["Ta", 3.19, 8.72, 8.53], ["Ta", 3.24, 8.88, 13.33], ["Ta", 1.71, 9.71, 15.71], ["Ta", 3.15, 8.93, 18.06], ["Ta", 0.2, 12.16, 10.96], ["Ta", 1.73, 11.66, 13.48], ["Ta", 6.07, 6.87, 1.3], ["Ta", 7.61, 6.39, 3.63], ["Ta", 9.09, 2.06, 10.75], ["Ta", 4.57, 6.19, 3.63], ["Ta", 7.54, 4.61, 6.08], ["Ta", 3.06, 8.65, 3.66], ["Ta", 5.87, 7.36, 6.0], ["Ta", 7.8, 6.07, 8.56], ["Ta", 6.15, 6.95, 10.88], ["Ta", 7.76, 6.58, 13.31], ["Ta", 6.24, 7.15, 15.71], ["Ta", 1.58, 11.39, 8.38], ["Ta", 6.29, 8.85, 8.65], ["Ta", 4.66, 9.77, 15.78], ["Ta", 0.09, 14.04, 8.51], ["Ta", 4.71, 11.63, 13.54], ["Ta", 12.26, 3.61, 8.7], ["Ta", 1.64, 14.75, 10.96], ["Ta", 3.17, 14.26, 13.47], ["Ta", 7.7, 9.57, 1.48], ["Ta", 8.99, 7.32, 6.05], ["Ta", 9.33, 6.83, 10.88], ["Ta", 4.65, 11.43, 3.87], ["Ta", 9.3, 8.75, 8.62], ["Ta", 7.83, 9.67, 11.12], ["Ta", 9.35, 8.97, 13.51], ["Ta", 7.67, 9.74, 15.8], ["Ta", 3.28, 14.03, 8.71], ["Ta", 6.18, 12.36, 6.23], ["Ta", 7.76, 11.43, 8.62], ["Ta", 6.14, 12.2, 10.94], ["Ta", 7.71, 11.49, 13.37], ["Ta", 6.2, 12.43, 15.94], ["Ta", 7.83, 11.49, 18.19], ["Ta", -2.91, 3.54, 8.44], ["Ta", 4.69, 14.85, 11.11], ["Ta", 6.26, 14.12, 13.36], ["Ta", 12.38, 7.11, 6.23], ["Ta", 13.77, 6.22, 8.6], ["Ta", -5.99, 6.97, 10.91], ["Ta", -4.39, 6.31, 13.35], ["Ta", 12.27, 6.96, 11.06], ["Ta", 7.78, 11.21, 3.96], ["Ta", 1.55, -0.76, 6.03], ["Ta", 3.1, -1.7, 8.47], ["Ta", 10.82, 9.68, 11.11], ["Ta", 3.17, -1.39, 13.31], ["Ta", 0.09, 1.75, 6.08], ["Ta", 1.62, 0.9, 8.42], ["Ta", 0.1, 1.87, 10.93], ["Ta", 0.18, 1.77, 15.64], ["Ta", -4.45, 6.14, 8.41]]}, "run_times": ["relaxations with the learned potential PET-MAD, and not DFT, 4 runs (174 to 198 atoms): 22 to 35 s each on 4 vCPUs (Intel Xeon).", "PBEsol relaxation, in VASP, 4 runs (174 to 198 atoms): 1,698 to 3,689 s each on 32 vCPUs (AMD EPYC).", "r²SCAN single point with optical matrix elements, in VASP, 6 runs (174 to 198 atoms): 1,009 to 2,343 s each on 32 vCPUs (AMD EPYC, Intel Xeon).", "PBEsol single point with optical matrix elements, in VASP, 6 runs (174 to 198 atoms): 949 to 1,324 s each on 32 vCPUs (AMD EPYC, Intel Xeon).", "LDA single point with optical matrix elements, in VASP, 6 runs (174 to 198 atoms): 1,019 to 1,354 s each on 32 vCPUs (AMD EPYC)."]}